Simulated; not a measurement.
{"formula": "Ru5Pt", "space_group": "P-62m", "property": "relaxed structure and formation energy", "method": {"name": "r²SCAN", "program": "dft", "known_error": "On alloys and other crystals with few anions or none in our tests, it missed measured formation enthalpies by 0.05 eV per atom and volumes by 1.5% on average. Its competing phases and elements may have used any of our builds. Put on one zero, their energies agreed within 0.13 meV per atom in nine of ten, but about one magnetic run in fifty ended in another state."}, "notes": ["A learned potential took the relaxation's first steps, and DFT finished it. No distortion of lower symmetry was looked for, except any that an order of spins or orbitals brings, so the crystal may be unstable against one.", "The values with spin–orbit coupling rest on a further run, with no atom moved. All the others leave it out.", "The hull is built from a list of measured and predicted phases of these elements, in the same method. Most of those were relaxed by a learned potential and then loosely by DFT, which in a few left the potential's cell as it was.", "In our tests the cohesive energies of 22 transition metals missed by 0.4 eV per atom on average, and a compound carries its elements' errors in proportion.", "The states at the Fermi level are averaged over about 0.1 eV.", "A label such as Ru1 counts that element's sites, in the structure's order.", "The formation energy is relative to hcp Ru and fcc Pt.", "Our list of phases has no other structure of this formula, so none was compared."], "structure": {"cell": {"a": 4.705, "c": 4.307}, "sites": [["Ru", "2c", "1/3", "2/3", 0], ["Ru", "3g", 0.3401, 0, 0.5], ["Pt", "1a", 0, 0, 0]], "relaxed_in": "r²SCAN", "before_relaxation": {"source": "a calculated one from the Alexandria database", "space_group": "P-62m", "cell": {"a": 4.751, "c": 4.343}, "sites": [["Ru", "2c", "1/3", "2/3", 0], ["Ru", "3g", 0.338, 0, 0.5], ["Pt", "1a", 0, 0, 0]]}}, "values": {"formation_energy_eV_per_atom": 0.007, "energy_above_hull_meV_per_atom": 19, "cohesive_energy_eV_per_atom": 6.19, "band_gap_eV": 0.0, "states_at_fermi_level_per_eV_per_atom": 0.73, "unenhanced_sommerfeld_coefficient_mJ_per_K2_per_mol_of_atoms": 1.73, "density_g_per_cm3": 14.09, "volume_Å3_per_atom": 13.76, "magnetic_order": "none", "formation_energy_with_spin_orbit_eV_per_atom": 0.006, "band_gap_with_spin_orbit_eV": 0.0, "states_at_fermi_level_with_spin_orbit_per_eV_per_atom": 0.75, "dimensions_of_bonding": 3, "is_polar": false, "nearest_neighbours_Å": {"Ru–Ru": 2.65, "Ru–Pt": 2.68}, "neighbours": {"Ru1": "9 Ru (6 at 2.65 and 3 at 2.72 Å) and 3 Pt at 2.72 Å [anticuboctahedron]", "Ru2": "10 Ru (4 at 2.65, 4 at 2.69 and 2 at 2.77 Å) and 2 Pt at 2.68 Å [anticuboctahedron]", "Pt": "12 Ru (6 at 2.68 and 6 at 2.72 Å) [anticuboctahedron]"}, "lowest_mixture_of_other_formulas": [{"formula": "Ru", "share_of_atoms": 0.667}, {"formula": "RuPt", "space_group": "P4/nmm", "share_of_atoms": 0.333, "formation_energy_eV_per_atom": -0.037, "structure_is_from": "Alexandria"}], "energy_above_that_mixture_meV_per_atom": 19}, "notes_on_the_results": {"notes": ["The relaxed crystal is itself among the listed phases, one from Alexandria.", "No lower state came from starting with parallel or opposed spins."]}, "run_times": {"relaxation_and_ground_state": ["The learned potential PET-MAD, first guess at the structure, which DFT may not use (6 atoms): 12 s on 4 vCPUs (AMD EPYC).", "r²SCAN single point, 11 runs (6 atoms): from 10 s (8×8×8 k-mesh, light settings) to 40 s (8×8×8 k-mesh, spin-polarised, light settings) on 4 vCPUs (AMD EPYC), summing to 3.9 min.", "r²SCAN relaxation (6 atoms, 576 k-points, 7 steps): 18 s on 4 vCPUs (AMD EPYC).", "r²SCAN single point with band energies (6 atoms, 9×9×9 k-mesh, bands at 210 k-points): 25 s on 4 vCPUs (AMD EPYC).", "r²SCAN single point with density of states (6 atoms, 252 k-points, 2,016-point k-mesh for the density of states): 15 s on 4 vCPUs (AMD EPYC).", "r²SCAN+SOC single point with density of states (6 atoms, 252 k-points, 2,016-point k-mesh for the density of states): 21 s on 16 vCPUs (Intel Xeon).", "Together these used 26 vCPU-minutes."]}}